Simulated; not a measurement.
{"formula": "NaF", "space_group": "Fm-3m", "property": "the optical frequencies, with the atoms that move in each", "method": {"name": "lattice dynamics at Γ, starting from the crystal as relaxed in vdW-DF2", "program": "VASP 6.6.1", "run_in": "vdW-DF2", "as_run": ["VASP calculated the vibrations at Γ from displacements in vdW-DF2, for the relaxed crystal."], "in_general": "The harmonic frequencies at the zone centre of the primitive cell are calculated in the ground state's own method and magnetic order, for a metal or an insulator. They leave out the longitudinal shift, anharmonicity and the rest of the zone, so they can't show that a crystal is stable. Against 15 or more crystals' measurements, r²SCAN's and HSE06's highest frequency was typically 2 or 3% off, more if soft. Our DFT code gives the force constants, or VASP the forces on displaced atoms, from which our own scripts take them. The scripts impose the crystal's symmetry and the acoustic sum rule, and find the modes."}, "notes": ["VASP calculated the vibrations at Γ from displacements in vdW-DF2, for the relaxed crystal."], "structure": {"cell": {"a": 4.675}, "sites": [["Na", "4a", 0, 0, 0], ["F", "4b", 0.5, 0.5, 0.5]], "relaxed_in": "vdW-DF2", "starting_structure": "a measured one from the Crystallography Open Database"}, "values": {"lowest_optical_vibration_at_Γ_in_cm⁻¹": 246, "highest_vibration_at_Γ_without_the_longitudinal_shift_in_cm⁻¹": 246}, "notes_on_the_results": {"notes": ["Optical vibrations at Γ in cm⁻¹: 246 (×3). Its kinetic energy is 55% F and 45% Na. In a polar crystal these are the transverse frequencies.", "Each element's frequency in cm⁻¹, if one of its atoms moved in every primitive cell, all in step, with the other atoms held, as a root mean square over sites and directions: Na 165 and F 182. That leaves out the forces between an atom and its own copies, the nearest 3.3 Å away, so an atom that moved alone could be far faster. The root mean square of all the frequencies at Γ, with the three acoustic ones as zero, is 174 cm⁻¹."]}, "run_times": {"this_calculation": ["VASP, vdW-DF2 forces in one displaced cell for Γ phonons, 2 runs (2 atoms, 7×7×7 k-mesh): 15 to 17 s each on 16 vCPUs."]}}